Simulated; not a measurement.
{"formula": "GaAl7N8", "space_group": "Cm", "property": "a dopant's or impurity's charge states, levels and formation energy", "of": {"defect": "interstitial Co"}, "series": ["Guests between the atoms in GaAl7N8 (Cm)", "Co between the atoms in different crystals"], "results": {"r²SCAN": {"method": {"name": "r²SCAN supercell at one k-point, searched from several starting structures in PBEsol, corrected for its size, and set against HSE06's band edges, with the energies of the states that are stable or nearly so from a larger supercell of 128 atoms", "program": "VASP 6.6.1 for the supercells and the alignment of the band edges, and our DFT code for the host's permittivities, gap in HSE06 and competing phases, with our own scripts for the search, the relaxations and the size correction", "known_error": "As it's run here, against 10 measured levels of interstitials (all in Si or Ge), this method was 0.08 eV off on average, or 7% of the gap (18% at worst), where guessing mid-gap is 27% off. Any that it didn't find in the gap (2) count as at its edge. That passed our mark. The tests of the method as it's run here weren't blind: the calculation, and our rules for which values count, were refined after results on those cases had been seen, though nothing was fitted to them. Formation energies were checked only for 8 interstitial 3d metals in Si, and were 0.43 eV (16%) from measured ones on average, and mostly too low.", "formation_energies": "They are VASP's, all lowered by 0.05 eV, which is our DFT code's difference from it on single points at a charge of +1, each with its own elements. That is because VASP's PAW files here are lighter."}, "values": {"host_band_gap_in_HSE06_eV": 5.23, "stable_charges": [3, 2, 1, 0, -1], "further_charges_may_be_stable": true, "transition_levels": [{"charges": "+3/+2", "above_valence_band_eV": 0.82, "below_conduction_band_eV": 4.41}, {"charges": "+2/+1", "above_valence_band_eV": 1.32, "below_conduction_band_eV": 3.91}, {"charges": "+1/0", "above_valence_band_eV": 3.8, "below_conduction_band_eV": 1.43}, {"charges": "0/-1", "above_valence_band_eV": 4.29, "below_conduction_band_eV": 0.94}], "formation_energy_with_fermi_level_at_valence_band_top_eV": {"+3": 0.27, "+2": 1.09, "+1": 2.41, "0": 6.21, "-1": 10.5, "-2": 16.04, "-3": 21.73}, "formation_energy_with_fermi_level_in_mid_gap_eV": 5.02, "growth_for_these_energies": {"favours_the_defect": "most", "chemical_potentials_from_elements_at_0_K_eV": {"Co": -0.14}, "in_equilibrium_with": ["N₂ gas at 1000 K and 1 bar", "solid CoGa from the Materials Project", "solid GaN from the Materials Project"]}, "unpaired_electrons": {"+3": 0, "+2": null, "+1": 2, "0": 1, "-1": 0}, "capture_of_a_carrier": {"charge_before": 0, "captures": "hole", "zero_phonon_line_eV": 3.8, "relaxation_energy_eV": 1.16, "mean_phonon_energy_meV": 56, "huang_rhys_factor": 20.9, "classical_barrier_to_nonradiative_capture_eV": 1.49, "emission_peak_if_radiative_eV": 2.64, "emission_width_at_300_K_eV": 0.67}}, "bader_charges": {"method": "Bader's partition of r²SCAN's density in our DFT code, on VASP's structures and spins, in units of e. They are usually much smaller than formal charges.", "by_the_cell's_charge": {"+3": {"guest": 0.86, "nearest_neighbours": [{"element": "Al", "count": 3, "mean_charge": 2.5, "in_the_perfect_crystal": 2.5}, {"element": "N", "count": 6, "mean_charge": -2.16, "in_the_perfect_crystal": -2.36}]}, "+2": {"guest": 0.66, "nearest_neighbours": [{"element": "Al", "count": 3, "mean_charge": 2.49, "in_the_perfect_crystal": 2.5}, {"element": "N", "count": 6, "mean_charge": -2.23, "in_the_perfect_crystal": -2.36}]}, "+1": {"guest": 0.34, "nearest_neighbours": [{"element": "Ga", "count": 1, "mean_charge": 1.63, "in_the_perfect_crystal": 1.65}, {"element": "Al", "count": 5, "mean_charge": 2.49, "in_the_perfect_crystal": 2.5}, {"element": "N", "count": 6, "mean_charge": -2.31, "in_the_perfect_crystal": -2.39}]}, "0": {"guest": -0.16, "nearest_neighbours": [{"element": "Ga", "count": 1, "mean_charge": 1.43, "in_the_perfect_crystal": 1.65}, {"element": "Al", "count": 1, "mean_charge": 2.48, "in_the_perfect_crystal": 2.5}, {"element": "N", "count": 3, "mean_charge": -2.26, "in_the_perfect_crystal": -2.36}]}, "−1": {"guest": -0.56, "nearest_neighbours": [{"element": "Ga", "count": 1, "mean_charge": 1.24, "in_the_perfect_crystal": 1.65}, {"element": "Al", "count": 2, "mean_charge": 2.48, "in_the_perfect_crystal": 2.5}, {"element": "N", "count": 3, "mean_charge": -2.29, "in_the_perfect_crystal": -2.36}]}}}, "second_code": {"method": "Our DFT code repeated the stable states in r²SCAN as single points on VASP's structures and spins, with its own PAW files and its own energies of the elements. It then searched each for a lower electronic state, with the spin free and the atoms held. The structures, the band edges, any change in a larger supercell and any hydrogen-like estimate are taken from the first calculation, so those aren't checked.", "levels_above_valence_band": {"(+3/+2)": {"VASP_eV": 0.82, "dft_eV": 0.82, "difference_as_percent_of_the_gap": 0.0}, "(+2/+1)": {"VASP_eV": 1.32, "dft_eV": 1.32, "difference_as_percent_of_the_gap": -0.1}, "(+1/0)": {"VASP_eV": 3.8, "dft_eV": 3.84, "difference_as_percent_of_the_gap": 0.8}, "(0/−1)": {"VASP_eV": 4.29, "dft_eV": 4.31, "difference_as_percent_of_the_gap": 0.4}}, "formation_energy_from_the_elements_in_mid_gap": {"VASP_eV": 4.93, "dft_eV": 4.88, "difference_as_percent": -1.1}, "search_by_charge": {"+3": "It found no state more than 0.05 eV lower.", "+2": "It found no state more than 0.05 eV lower.", "+1": "It found no state more than 0.05 eV lower.", "0": "It found no state more than 0.05 eV lower.", "−1": "It found no state more than 0.05 eV lower."}}, "g0w0": {"method": "Our DFT code ran G₀W₀ from r²SCAN, without spin–orbit coupling, on the host's own cell, with a k-mesh of 3×3×3, and on the defect's closed shells, with the supercell's 64 sites and one k-point. A closed shell's quasiparticle gives the level with the atoms held, and our own code corrects that for the cell's size, taking its charge as a point. VASP's energy of the relaxation that follows is added where an electron leaves, and subtracted where one arrives. A level that takes several electrons at once is the mean of its steps. These levels weren't converged in the cell's size or checked against measurements, and a d or f level can depend strongly on the functional from which G₀W₀ starts.", "host's_gap_eV": 5.96, "levels": {"(+3/+2)": {"r²SCAN's_level_as_percent_of_HSE06's_gap": 16, "G₀W₀'s_level_above_its_valence_band_eV": 0.99, "as_percent_of_its_gap": 17, "steps": [{"from_charge": 3, "to_charge": 2, "G₀W₀'s_level_with_the_atoms_held_eV": 1.66, "r²SCAN's_relaxation_energy_eV": 0.62, "change_in_a_larger_supercell_eV": -0.04}]}, "(0/−1)": {"r²SCAN's_level_as_percent_of_HSE06's_gap": 82, "G₀W₀'s_level_above_its_valence_band_eV": 4.67, "as_percent_of_its_gap": 78, "steps": [{"from_charge": -1, "to_charge": 0, "G₀W₀'s_level_with_the_atoms_held_eV": 3.83, "r²SCAN's_relaxation_energy_eV": 0.86, "change_in_a_larger_supercell_eV": -0.03}]}}}}, "HSE06": {"method": {"name": "HSE06 supercell at one k-point, with the atoms relaxed from where r²SCAN left them after a search in PBEsol, and also from where the other hybrid did, and corrected for its size, with r²SCAN's changes of energy in a larger supercell of 128 atoms", "program": "Our DFT code, after the semilocal runs in VASP 6.6.1, with our own scripts for the search, the relaxations and the size correction", "known_error": "As it's run here, against 9 measured levels of interstitials (all in Si or Ge), this method was 0.13 eV off on average, or 12% of the gap (28% at worst), where guessing mid-gap is 26% off. Any that it didn't find in the gap (2) count as at its edge. That missed our pass mark, since it lacked over a fifth of the levels. It gave no value for 1 more. The tests of the method as it's run here weren't blind: the calculation, and our rules for which values count, were refined after results on those cases had been seen, though nothing was fitted to them."}, "values": {"host_band_gap_eV": 5.23, "stable_charges": [3, 2, 1, 0, -1], "transition_levels": [{"charges": "+3/+2", "above_valence_band_eV": 0.16, "below_conduction_band_eV": 5.07}, {"charges": "+2/+1", "above_valence_band_eV": 1.29, "below_conduction_band_eV": 3.94}, {"charges": "+1/0", "above_valence_band_eV": 4.12, "below_conduction_band_eV": 1.1}, {"charges": "0/-1", "above_valence_band_eV": 4.56, "below_conduction_band_eV": 0.67}], "capture_of_a_carrier": {"charge_before": 2, "captures": "electron", "zero_phonon_line_eV": 3.94, "relaxation_energy_eV": 0.78, "mean_phonon_energy_meV": null, "huang_rhys_factor": null, "classical_barrier_to_nonradiative_capture_eV": null, "emission_peak_if_radiative_eV": 3.16, "emission_width_at_300_K_eV": null}}}, "DD-RSH-CAM": {"method": {"name": "DD-RSH-CAM supercell at one k-point, with the atoms relaxed from where r²SCAN left them after a search in PBEsol, and also from where the other hybrid did, and corrected for its size, with r²SCAN's changes of energy in a larger supercell of 128 atoms", "program": "Our DFT code, after the semilocal runs in VASP 6.6.1, with our own scripts for the search, the relaxations and the size correction", "known_error": "As it's run here, against 9 measured levels of interstitials (all in Si or Ge), this method was 0.23 eV off on average, or 20% of the gap (54% at worst), and mostly too high, where guessing mid-gap is 26% off. Any that it didn't find in the gap (2) count as at its edge. That missed our pass mark, since it lacked over a fifth of the levels. It gave no value for 1 more. The tests of the method as it's run here weren't blind: the calculation, and our rules for which values count, were refined after results on those cases had been seen, though nothing was fitted to them."}, "values": {"host_band_gap_eV": 5.99, "stable_charges": [2, 1, -2], "further_charges_may_be_stable": true, "transition_levels": [{"charges": "+2/+1", "above_valence_band_eV": 2.61, "below_conduction_band_eV": 3.38}, {"charges": "+1/-2", "above_valence_band_eV": 5.81, "below_conduction_band_eV": 0.18}], "capture_of_a_carrier": {"charge_before": 2, "captures": "electron", "zero_phonon_line_eV": 3.38, "relaxation_energy_eV": 0.85, "mean_phonon_energy_meV": null, "huang_rhys_factor": null, "classical_barrier_to_nonradiative_capture_eV": null, "emission_peak_if_radiative_eV": 2.53, "emission_width_at_300_K_eV": null}}}}, "agreement": "The functionals r²SCAN, HSE06 and DD-RSH-CAM agree that this defect can turn positive (a donor level) or negative (an acceptor level), but not on its charges: in r²SCAN and HSE06 it is stable at a charge of +3, +2, +1, 0 and −1; in DD-RSH-CAM at +2, +1 and −2. A level counts here however deep it is, and needn't dope the crystal. Further charges may be stable in r²SCAN and DD-RSH-CAM. Of the levels that can be compared, (+2/+1) differs most: r²SCAN, HSE06 and DD-RSH-CAM put it 25%, 25% and 44% of the way up their gaps, and differ by 19% of the gap. These results aren't independent: the hybrids start from r²SCAN's structures and spins, or from each other's, and try no other charge, and r²SCAN takes HSE06's band edges. At a charge of +2 their spins differ, with a net moment of 1 μB in r²SCAN, 3 μB in HSE06 and 3 μB in DD-RSH-CAM.", "formation_energy_from_the_elements_in_mid_gap": {"about": "The guest comes from its element at 0 K, and any atom that it replaces returns to its own, so no compound limits their chemical potentials. The Fermi level is in the middle of HSE06's gap, and each method has its own lowest charge there. The elements have r²SCAN's structures and magnetic orders in each method, but for weak moments and moves worth under 0.05 eV, and any change that r²SCAN found in a larger supercell is added in each. Unless it's noted otherwise, the r²SCAN and rev-vdW-DF2 values are VASP's, shifted by our DFT code's difference from it on single points in r²SCAN. The HSE06 value comes from the same code and supercells as its levels, with no dispersion forces. The rev-vdW-DF2 value comes from single points in VASP on r²SCAN's structures and spins, at each charge within 0.5 eV of the lowest in r²SCAN. HSE06's and rev-vdW-DF2's formation energies haven't been checked against measurements. HSE06's value rests on elemental Co, and a hybrid is poorly suited to a magnetic metal.", "r²SCAN": {"program": "VASP, shifted towards our DFT code", "charge": 1, "energy_eV": 4.88}, "HSE06": {"program": "our DFT code", "charge": 1, "energy_eV": 4.09, "by_charge_with_fermi_level_at_valence_band_top_eV": {"+3": 0.02, "+2": 0.19, "+1": 1.47, "0": 5.6, "−1": 10.16}}, "rev-vdW-DF2": {"program": "VASP, shifted towards our DFT code", "charge": 1, "energy_eV": 5.3}, "agreement": {"on_the_sign": "they agree", "spread_eV": 1.21, "spread_as_percent_of_the_mean_size": 25}}, "explaining_quantities": {"about": "These are for the first supercell, and the charges that came out stable, except those whose energy is only an estimate. Each functional relaxes from the last one's structure, and stops once it's predicted to gain under 8 meV more (16 in r²SCAN, after its first step), so distances may be a few hundredths of an Å off its own minimum, or still the last one's. One k-point can split bonds that should be equal, by as much as 6% for a soft centre in a narrow gap, and so a splitting of that size doesn't show a real distortion. A guest's move off its site may be false too. Orbitals are Kohn–Sham ones at the supercell's one k-point, which misses the band edges, and count from that functional's own valence-band top with no correction for the cell's charge, so they aren't transition levels. The nearest atoms needn't all be bonded.", "host_band_edges_on_r²SCAN's_structure_with_the_mean_potentials_aligned": {"r²SCAN": {"valence_band_top_eV": 0.0, "conduction_band_bottom_eV": 4.48}, "HSE06": {"valence_band_top_eV": -0.63, "conduction_band_bottom_eV": 4.59}}, "host_static_permittivity_in_r²SCAN_principal_values": [8.0, 8.0, 9.3], "r²SCAN": {"moments_and_shares": "within VASP's atomic spheres", "by_charge": {"+3": {"nearest_atoms_Å": {"N": [2.01, 2.02, 2.02, 2.08, 2.12, 2.12], "Al": [2.2, 2.2, 2.2]}, "largest_move_of_a_host_atom_Å": 0.27, "the_cell's_moment_μB": 0, "highest_filled_orbital": {"eV": -0.27, "percent_on_the_guest": 6}, "lowest_empty_orbital": {"eV": 1.64, "percent_on_the_guest": 66}}, "+2": {"is_settled": false, "nearest_atoms_Å": {"N": [2.01, 2.08, 2.08, 2.08, 2.23, 2.23], "Al": [2.18, 2.18, 2.2]}, "largest_move_of_a_host_atom_Å": 0.24, "the_cell's_moment_μB": 1, "moment_on_the_guest_μB": 0.91, "highest_filled_orbital": {"eV": 1.01, "percent_on_the_guest": 60}, "lowest_empty_orbital": {"eV": 1.69, "percent_on_the_guest": 67}}, "+1": {"nearest_atoms_Å": {"N": [2.07, 2.08, 2.08, 2.33, 2.37, 2.37], "Al": [2.22, 2.23, 2.23, 2.43, 2.44], "Ga": [2.44]}, "largest_move_of_a_host_atom_Å": 0.18, "the_cell's_moment_μB": 2, "moment_on_the_guest_μB": 1.75, "highest_filled_orbital": {"eV": 1.48, "percent_on_the_guest": 87}, "lowest_empty_orbital": {"eV": 4.45, "percent_on_the_guest": 85}}, "0": {"nearest_atoms_Å": {"N": [1.86, 1.98, 2.05], "Ga": [2.14], "Al": [2.18, 2.29]}, "largest_move_of_a_host_atom_Å": 0.24, "the_cell's_moment_μB": 1, "moment_on_the_guest_μB": 0.92, "highest_filled_orbital": {"eV": 2.67, "percent_on_the_guest": 84}, "lowest_empty_orbital": {"eV": 3.93, "percent_on_the_guest": 78}}, "-1": {"nearest_atoms_Å": {"N": [1.91, 1.91, 2.12], "Ga": [2.07], "Al": [2.22, 2.22, 2.36, 2.36]}, "largest_move_of_a_host_atom_Å": 0.3, "the_cell's_moment_μB": 0, "highest_filled_orbital": {"eV": 2.98, "percent_on_the_guest": 74}, "lowest_empty_orbital": {"eV": 5.26, "percent_on_the_guest": 27}}}}, "HSE06": {"moments_and_shares": "Hirshfeld's and Voronoi's, in our DFT code", "by_charge": {"+3": {"nearest_atoms_Å": {"N": [2.0, 2.0, 2.0, 2.07, 2.1, 2.1], "Al": [2.2, 2.2, 2.21]}, "largest_move_of_a_host_atom_Å": 0.28, "the_cell's_moment_μB": 0, "highest_filled_orbital": {"eV": -0.29, "percent_on_the_guest": 1}, "lowest_empty_orbital": {"eV": 2.88, "percent_on_the_guest": 57}}, "+2": {"nearest_atoms_Å": {"N": [2.01, 2.02, 2.02, 2.24, 2.27, 2.27], "Al": [2.24, 2.24, 2.24]}, "largest_move_of_a_host_atom_Å": 0.25, "the_cell's_moment_μB": 3, "moment_on_the_guest_μB": 2.42, "highest_filled_orbital": {"eV": -0.12, "percent_on_the_guest": 17}, "lowest_empty_orbital": {"eV": 3.23, "percent_on_the_guest": 77}}, "+1": {"nearest_atoms_Å": {"N": [2.08, 2.08, 2.08, 2.31, 2.34, 2.35], "Al": [2.21, 2.22, 2.22, 2.46, 2.46], "Ga": [2.47]}, "largest_move_of_a_host_atom_Å": 0.19, "the_cell's_moment_μB": 2, "moment_on_the_guest_μB": 1.74, "highest_filled_orbital": {"eV": 1.04, "percent_on_the_guest": 71}, "lowest_empty_orbital": {"eV": 6.0, "percent_on_the_guest": 5}}, "0": {"nearest_atoms_Å": {"N": [1.86, 1.98, 2.05], "Ga": [2.13], "Al": [2.2, 2.3]}, "largest_move_of_a_host_atom_Å": 0.22, "the_cell's_moment_μB": 1, "moment_on_the_guest_μB": 0.92, "highest_filled_orbital": {"eV": 2.42, "percent_on_the_guest": 65}, "lowest_empty_orbital": {"eV": 5.64, "percent_on_the_guest": 44}}, "-1": {"nearest_atoms_Å": {"N": [1.9, 1.9, 2.12], "Ga": [2.05], "Al": [2.23, 2.23, 2.37, 2.37]}, "largest_move_of_a_host_atom_Å": 0.3, "the_cell's_moment_μB": 0, "highest_filled_orbital": {"eV": 2.92, "percent_on_the_guest": 54}, "lowest_empty_orbital": {"eV": 6.11, "percent_on_the_guest": 10}}}}, "DD-RSH-CAM": {"moments_and_shares": "Hirshfeld's and Voronoi's, in our DFT code", "by_charge": {"+2": {"nearest_atoms_Å": {"N": [2.03, 2.03, 2.03, 2.23, 2.26, 2.26], "Al": [2.23, 2.23, 2.24]}, "largest_move_of_a_host_atom_Å": 0.26, "the_cell's_moment_μB": 3, "moment_on_the_guest_μB": 2.61, "highest_filled_orbital": {"eV": -0.27, "percent_on_the_guest": 1}, "lowest_empty_orbital": {"eV": 5.87, "percent_on_the_guest": 65}}, "+1": {"nearest_atoms_Å": {"N": [2.1, 2.1, 2.1, 2.29, 2.32, 2.32], "Al": [2.2, 2.2, 2.2, 2.48, 2.49], "Ga": [2.5]}, "largest_move_of_a_host_atom_Å": 0.19, "the_cell's_moment_μB": 2, "moment_on_the_guest_μB": 1.84, "highest_filled_orbital": {"eV": 0.61, "percent_on_the_guest": 63}, "lowest_empty_orbital": {"eV": 6.87, "percent_on_the_guest": 1}}, "-2": {"nearest_atoms_Å": {"N": [1.92, 1.98, 2.22], "Ga": [2.21], "Al": [2.3, 2.34, 2.38, 2.39]}, "largest_move_of_a_host_atom_Å": 0.75, "the_cell's_moment_μB": 1, "moment_on_the_guest_μB": 1.28, "highest_filled_orbital": {"eV": 4.08, "percent_on_the_guest": 24}, "lowest_empty_orbital": {"eV": 6.31, "percent_on_the_guest": 14}}}}}, "structure": {"host": {"relaxed_in": "r²SCAN", "relaxed_by": "our DFT code", "cell": {"a": 10.019, "b": 6.231, "c": 7.364, "beta": 132.87}, "sites": [["Ga", "2a", 0, 0, 0], ["Al", "2a", 0.0854, 0, 0.6667], ["Al", "2a", 0.5012, 0, 0.0005], ["Al", "2a", 0.5827, 0, 0.666], ["Al", "4b", 0.2511, 0.2502, 0.5008], ["Al", "4b", 0.3348, 0.2494, 0.1681], ["N", "2a", 0.3109, 0, 0.0007], ["N", "2a", 0.3929, 0, 0.6667], ["N", "2a", 0.8052, 0, 1], ["N", "2a", 0.8928, 0, 0.6602], ["N", "4b", 0.0613, 0.2506, 0.5008], ["N", "4b", 0.1471, 0.2548, 0.1709]], "starting_structure": "an ordered model of a disordered alloy, made by putting other elements into a structure from the Materials Project or the Crystallography Open Database and relaxing it with the learned potential PET-OMat"}, "defect_in_r²SCAN": {"supercell_vectors_Å": [[-5.009, -6.231, -5.396], [5.009, -6.231, 5.396], [-5.01, -6.231, 5.398]], "the_16_nearest_atoms_from_the_guest_by_charge_Å": {"+3": [["N", -1.1, 0.0, 1.68], ["N", -1.11, 1.46, -0.84], ["N", -1.11, -1.46, -0.84], ["N", 1.19, 0.0, -1.71], ["N", 1.25, 1.49, 0.86], ["N", 1.25, -1.49, 0.86], ["Al", 0.83, -1.76, -1.02], ["Al", 0.82, 1.76, -1.02], ["Al", 0.83, 0.0, 2.04], ["Al", -1.85, 1.61, 0.93], ["Al", -1.85, -1.61, 0.93], ["Al", -1.86, 0.0, -1.87], ["Al", 0.66, 0.0, -3.6], ["Al", 0.68, 3.13, 1.79], ["Al", 0.68, -3.13, 1.79], ["Al", 3.22, 1.54, 0.9]], "+2, not settled": [["N", -1.08, 0.0, 1.7], ["N", 1.21, 0.0, -1.69], ["N", -1.12, -1.53, -0.87], ["N", -1.12, 1.53, -0.87], ["Al", 0.83, -1.76, -0.96], ["Al", 0.83, 1.76, -0.96], ["Al", 0.89, 0.0, 2.01], ["N", 1.33, 1.54, 0.9], ["N", 1.33, -1.54, 0.91], ["Al", -1.8, 0.0, -1.84], ["Al", -1.8, 1.61, 0.92], ["Al", -1.8, -1.61, 0.92], ["Al", 0.71, 0.0, -3.57], ["Al", 0.73, 3.13, 1.81], ["Al", 0.73, -3.13, 1.81], ["Ga", 3.24, 0.0, -1.77]], "+1": [["N", -0.9, -1.59, -0.98], ["N", -0.94, 1.6, -0.93], ["N", -0.91, 0.04, 1.86], ["Al", 1.05, 1.69, -0.98], ["Al", 1.06, 0.01, 1.96], ["Al", 1.08, -1.68, -0.98], ["N", 1.5, 1.55, 0.89], ["N", 1.56, -1.54, 0.89], ["N", 1.56, 0.01, -1.79], ["Al", -1.57, 1.61, 0.92], ["Ga", -1.59, -1.61, 0.92], ["Al", -1.58, 0.0, -1.86], ["N", -0.92, 3.1, 1.82], ["N", -0.93, -0.03, -3.6], ["Al", 0.97, -3.11, 1.8], ["Al", 0.96, 0.01, -3.6]], "0": [["N", -0.29, 0.23, 1.82], ["N", -0.31, -1.51, -1.25], ["N", -0.38, 1.68, -1.11], ["Ga", -1.13, -1.63, 0.79], ["Al", -1.04, 1.74, 0.79], ["Al", -1.02, 0.08, -2.05], ["Al", 1.63, 0.11, 1.7], ["Al", 1.6, -1.45, -1.1], ["Al", 1.56, 1.62, -1.08], ["N", 2.16, -1.48, 0.75], ["N", 2.13, 1.67, 0.74], ["N", 2.2, 0.1, -2.02], ["N", -2.91, 1.67, 0.75], ["N", -3.02, -1.5, 0.75], ["N", -2.89, 0.08, -1.98], ["N", -0.36, -3.1, 1.67]], "-1": [["N", -0.19, 1.82, -0.54], ["N", -0.19, -1.82, -0.54], ["Ga", -0.9, -0.01, -1.86], ["N", -0.23, 0.0, 2.11], ["Al", -0.86, 1.65, 1.21], ["Al", -0.86, -1.65, 1.21], ["Al", 1.7, 1.51, -0.64], ["Al", 1.7, -1.51, -0.64], ["Al", 1.69, 0.0, 1.94], ["N", 2.39, 0.0, -1.64], ["N", 2.38, 1.59, 1.15], ["N", 2.38, -1.59, 1.15], ["N", -2.82, 0.0, -1.64], ["N", -2.74, 1.58, 1.16], ["N", -2.74, -1.59, 1.15], ["N", -0.15, 0.0, -3.58]]}}}, "notes": {"on all the methods": ["Charges from +3 to −3 were calculated, in a supercell of 64 atoms whose images lie 9.6 Å apart. There, at one mean-value k-point, away from Γ, VASP relaxed 164 defect structures with PBEsol, and then, with r²SCAN, the best at each charge that the defect held. A relaxation stops, often at its first step in the second functional, once it is predicted to gain under 4 meV more in the first or 8 meV in the second (16 after its first step), and that gain is counted. One that runs out of steps may have up to 50 meV left. The size correction (after Kumagai and Oba) uses a static permittivity of 8.0 to 9.3 by axis. Of the structures in PBEsol, 64 began from random places, at charges of +3, +2, +1, 0, −1 and −2. Where PBEsol left other forms near the best there, the lowest few were relaxed in r²SCAN too. Last, twelve in PBEsol began from the best structure of a nearby charge. That stage found no clearly lower state that is counted.", "Only its likeliest places and some random ones were calculated, so a lower one may have been missed.", "A guest that takes a host atom's site, and leaves that atom between the others, can count as this defect too, but the search often misses such forms. The values aren't compared with those of the two as separate defects, which may cost less.", "Only the nearest neighbours are listed, so longer bonds may be left out.", "Every value leaves out spin–orbit coupling, which in r²SCAN hardly changes the host's gap.", "The host was relaxed with its symmetry kept. On a coarser k-mesh that both codes took, VASP's gap with the supercell's PAW files differs from our DFT code's in HSE06 by −0.008 eV (−0.2%), and in DD-RSH-CAM by −0.045 eV (−0.7%). The conduction-band bottom is set by our DFT code's gap, so depths below it from VASP's cells would change by as much against VASP's own.", "DD-RSH-CAM's share of exact exchange comes from the electronic permittivity in r²SCAN, and wasn't made self-consistent. Fitted to the screening in the random-phase approximation on r²SCAN's bands, its inverse range is 1.44 Å⁻¹.", "The search can still miss a lower structure. In 91 settled defects of a random sample, twelve further random starting structures at each charge that they held lowered the least energy at some Fermi level by over 0.1 eV in 11, in r²SCAN's first supercell. The median of those falls was 0.4 eV (17% of the gap), and the largest 1.9 eV. Counting unstable charges too, 27 of 424 states fell by over 0.1 eV. This record's values include no such further random structures.", "To scale any error here, 0.1 eV is 1.9% of this crystal's gap in HSE06. The tests and other runs of ours that the methods' notes cite mostly used earlier builds of the programs."], "on r²SCAN": ["At a charge of +2, HSE06's search found another spin lower, by up to 0.26 eV. That may not have been run or counted in r²SCAN, so its energy there may be too high, and a level wrong or missing.", "Aligned by the mean electrostatic potential, HSE06's valence-band top lies 0.63 eV below r²SCAN's, and its conduction-band bottom 0.11 eV above r²SCAN's, whose gap is 4.48 eV with the supercell's settings. Unless it is said below, a deep level stays put while those edges move, so its depth changes by that edge's shift.", "With r²SCAN, VASP also relaxed the states that are stable or nearly so in a larger supercell, of 128 atoms whose images lie 11.8 Å apart, and corrected them likewise. That changed their energies by +0.06 eV at +3, +0.02 eV at +2, −0.01 eV at +1, +0.02 eV at 0 and −0.01 eV at −1. The results include those changes, while the structures and the relaxation that follows a capture are the first cell's. Any other charge takes the change of the nearest one that was repeated. Counting from the valence-band top, the first cell alone gave (+3/+2) at 0.86 eV; (+2/+1) at 1.35 eV; (+1/0) at 3.77 eV; (0/−1) at 4.32 eV.", "At a charge of +3, it has 6 N at 2.01 to 2.12 Å and 3 Al at 2.20 Å. At a charge of +2, with one unpaired electron and 81% of the atoms' spin on one Co, it has 6 N at 2.01 to 2.23 Å and 3 Al at 2.18 Å. At a charge of +1, with two unpaired electrons and 87% of the atoms' spin on one Co, it has 6 N at 2.07 to 2.37 Å, 5 Al at 2.22 to 2.44 Å and 1 Ga at 2.44 Å. At a charge of 0, with one unpaired electron and 89% of the atoms' spin on one Co, it has 3 N at 1.86 to 2.05 Å, 1 Ga at 2.14 Å and 1 Al at 2.18 Å. At a charge of −1, it has 3 N at 1.91 to 2.12 Å, 1 Ga at 2.07 Å and 2 Al at 2.22 Å.", "At a charge of −3 it or the atoms near it can rearrange, but the best such structure that was found misses being stable by 0.77 eV where it comes nearest: it has 3 N at 1.90 to 2.30 Å, 1 Ga at 2.15 Å and 2 Al at 2.27 Å, and one Ga atom has moved 0.7 Å away from it.", "These energies put the crystal 2 meV per atom above its competing phases of other formulas, which is within the functional's error, so it is taken as level with them, which narrows the chemical potentials' range or fixes them. From its element at 0 K, whatever else that would form, it costs 0.14 eV less.", "At a charge of 0 the defect can capture a hole from the valence-band top, which frees 3.80 eV. The atoms then move, by 5.0 amu^½ Å in mass-weighted distance, and give 1.16 eV to phonons, so the emission peaks at 2.64 eV. Of that relaxation, 0.25 eV is the correction for the cell's size, mostly for the ions' polarisation beyond it. The motion and its forces are only those within the cell. By the forces that set off that motion, the phonons' mean energy is 56 meV, and so the Huang–Rhys factor is 21. That makes the band 0.60 eV wide at half its height in the cold, and 0.67 eV at 300 K. The two states' parabolas cross 1.5 eV up, which is the classical barrier to capture without light. Any error in HSE06's gap passes into these energies. Stiff modes rule the phonons' mean energy, so the Huang–Rhys factor is a lower bound. This isn't the light of a transition within Co's own d or f shells, which wasn't calculated. In our tests of an earlier version of this method in GaN, emission peaks were 0.15 to 0.9 eV too low, or 4 to 26% of its gap.", "Where Co has a partly filled d or f shell, its levels are less sure, since r²SCAN misplaces such a shell. The spin isn't settled, since in the first supercell, with three unpaired electrons the charge of +2 lies only about 0.04 eV higher than with one.", "N₂ is taken as no richer than at 1000 K and 1 bar, and all else is at 0 K.", "The size correction reaches 2.8 eV in the first supercell, so the energy at a charge of +3 is less sure. HSE06 often makes so wide a gap too narrow, by a few tenths of an eV or, in the widest, by over 2 eV, so levels may lie further from one edge or both than is given, and one just inside the true gap may be missed. The edges' error also passes into the formation energies of charged states, and of those with a shallow or localised carrier.", "The chemical potentials rest on energies at 0 K in r²SCAN, by our DFT code, of the elements, the host and any competing phases, each relaxed within its symmetry and searched for lower magnetic states in small cells. Those phases were picked from lists of known and predicted crystals by earlier calculations and learned potentials' estimates, so one may have been missed. Unmeasured cells that seem to be only the host with a little of the guest weren't counted.", "No charge more positive than +3 was calculated, though it may reach one, so a level may be missing, and the formation energy too high."], "on HSE06": ["Our DFT code then relaxed the perfect cell and twelve of the defect's structures in HSE06, on the same lattice. The perfect cell's atoms moved by up to 0.01 Å, which gained 0.01 eV, and the defect's structures were given the same moves beforehand. The valence-band top and the gap of 5.23 eV are HSE06's by our DFT code for the crystal's own cell, whose atoms were relaxed likewise, but on a k-mesh and with its symmetry kept. That hardly changed the gap.", "At each structure's end our DFT code searched for a lower electronic state, with the net spin free. The atoms were held in that search, so it can miss a state that is lower only once they have moved. At a charge of +2 the state that counts is that search's, with three unpaired electrons, and lies 0.26 eV below the state with one unpaired electron from which the search began, which is part of its gain on relaxing.", "At a charge of 0 the defect was also relaxed from the structure and spin that it has in DD-RSH-CAM, which gave no clearly lower state that it holds tightly. At a charge of −1 the defect was also relaxed from the structure and spin that it has in DD-RSH-CAM, which gave no clearly lower state that it holds tightly. At a charge of −2 the defect was also relaxed from the structure and spin that it has in DD-RSH-CAM, which gave no clearly lower state that it holds tightly. At a charge of −3 the defect was also relaxed from the structure and spin that it has in DD-RSH-CAM, which gave no clearly lower state that it holds tightly.", "With r²SCAN, VASP also relaxed the states that are stable or nearly so in a larger supercell, of 128 atoms whose images lie 11.8 Å apart, and corrected them likewise. That changed their energies by +0.06 eV at +3, +0.02 eV at +2, −0.01 eV at +1, +0.02 eV at 0 and −0.01 eV at −1. HSE06 wasn't run in that cell, and its energies at those charges are given the same changes. Any other charge takes the change of the nearest one that was repeated.", "As the Fermi level rises through the gap, the defect's charge goes from +3 to +2, then +1, then 0, then −1. (+3/+2) lies 0.16 eV above the valence-band top and 5.07 eV below the conduction-band bottom. (+2/+1) lies 1.29 eV above the valence-band top and 3.94 eV below the conduction-band bottom. (+1/0) lies 4.12 eV above the valence-band top and 1.10 eV below the conduction-band bottom. (0/−1) lies 4.56 eV above the valence-band top and 0.67 eV below the conduction-band bottom.", "Counting from the valence-band top, the study from r²SCAN's energies, in the same gap, has (+3/+2) at 0.82 eV; (+2/+1) at 1.32 eV; (+1/0) at 3.80 eV; (0/−1) at 4.29 eV.", "At a charge of +3, it has 6 N at 2.00 to 2.10 Å and 3 Al at 2.21 Å. At a charge of +2, with three unpaired electrons and 81% of the atoms' spin on one Co, it has 6 N at 2.01 to 2.27 Å and 3 Al at 2.24 Å. At a charge of +1, with two unpaired electrons and 87% of the atoms' spin on one Co, it has 6 N at 2.08 to 2.35 Å, 5 Al at 2.21 to 2.46 Å and 1 Ga at 2.47 Å. At a charge of 0, with one unpaired electron and 87% of the atoms' spin on one Co, it has 3 N at 1.86 to 2.05 Å, 1 Ga at 2.13 Å and 1 Al at 2.20 Å. At a charge of −1, it has 3 N at 1.90 to 2.12 Å, 1 Ga at 2.05 Å and 2 Al at 2.23 Å.", "At a charge of −3 it can rearrange, but the best such structure that was found misses being stable by 0.66 eV where it comes nearest: it has 3 N at 1.89 to 2.30 Å, 1 Ga at 2.14 Å and 2 Al at 2.27 Å.", "The defect's own relaxation in HSE06 gained 0.03 eV at +3, 0.29 eV at +2, 0.02 eV at +1, 0.02 eV at 0, 0.04 eV at −1, 0.03 eV at −2 and 0.04 eV at −3.", "At a charge of +2 the defect can capture an electron from the conduction-band bottom, which frees 3.94 eV. The atoms then rearrange, by 23.7 amu^½ Å in mass-weighted distance, and give 0.78 eV to phonons, so the emission peaks at 3.16 eV. Of that relaxation, 0.25 eV is the correction for the cell's size, mostly for the ions' polarisation beyond it. The motion and its forces are only those within the cell. An atom moves by 1.5 Å or more, even to the nearest copy of the final structure. Any error in HSE06's gap passes into these energies. So this capture's relaxation probably includes a step from one well to another, which one pair of parabolas doesn't describe, and no phonon energy, Huang–Rhys factor, barrier or width is given. This isn't the light of a transition within Co's own d or f shells, which wasn't calculated. This hybrid's light, as it's calculated here, wasn't checked against measurement.", "Where Co has a partly filled d or f shell, its levels are less sure, since its starting structures and spins come from semilocal functionals, and a hybrid too can misplace such a shell. That near the valence-band top, and at so high a charge, (+3/+2) may not lie in the gap at all, given the error of the correction for the cell's size.", "HSE06 often makes so wide a gap too narrow, by a few tenths of an eV or, in the widest, by over 2 eV, so levels may lie further from one edge or both than is given, and one just inside the true gap may be missed."], "on DD-RSH-CAM": ["Our DFT code then relaxed the perfect cell and eleven of the defect's structures in DD-RSH-CAM, on the same lattice. The perfect cell's atoms moved by up to 0.01 Å, which gained 0.00 eV, and the defect's structures were given the same moves beforehand. The valence-band top and the gap of 5.99 eV are DD-RSH-CAM's by our DFT code for the crystal's own cell, whose atoms were relaxed likewise, but on a k-mesh and with its symmetry kept. That hardly changed the gap. DD-RSH-CAM's share of exact exchange falls from 100% at short range to 23% at long range, which is the inverse of the crystal's electronic permittivity, and is half way between at 0.3 Å.", "At each structure's end our DFT code searched for a lower electronic state, with the net spin free. The atoms were held in that search, so it can miss a state that is lower only once they have moved. At a charge of +2 the state that counts is that search's, with three unpaired electrons, and lies 1.01 eV below the state with one unpaired electron from which the search began, which is part of its gain on relaxing. At a charge of −1 the state that counts is that search's, with opposed moments and no net spin, and lies 0.14 eV below the state with no net spin from which the search began, which is part of its gain on relaxing. At a charge of −3 the state that counts is that search's, with opposed moments and no net spin, and lies 0.47 eV below the state with no net spin from which the search began, which is part of its gain on relaxing.", "At a charge of 0 the defect was also relaxed from the structure and spin that it has in HSE06, which gave no clearly lower state that it holds tightly. At a charge of −1 the defect was also relaxed from the structure and spin that it has in HSE06, which gave no clearly lower state that it holds tightly. At a charge of −2 the defect was also relaxed from the structure and spin that it has in HSE06, which gave no clearly lower state that it holds tightly.", "With r²SCAN, VASP also relaxed the states that are stable or nearly so in a larger supercell, of 128 atoms whose images lie 11.8 Å apart, and corrected them likewise. That changed their energies by +0.06 eV at +3, +0.02 eV at +2, −0.01 eV at +1, +0.02 eV at 0 and −0.01 eV at −1. DD-RSH-CAM wasn't run in that cell, and its energies at those charges are given the same changes. Any other charge takes the change of the nearest one that was repeated.", "As the Fermi level rises through the gap, the defect's charge goes from +2 to +1, then −2. (+2/+1) lies 2.61 eV above the valence-band top and 3.38 eV below the conduction-band bottom. (+1/−2) lies 5.81 eV above the valence-band top and 0.18 eV below the conduction-band bottom. It takes more than one electron at once (negative U), and there the charge 0 lies 0.01 eV higher and −1 lies 0.13 eV higher.", "Counting from the valence-band top, the study from r²SCAN's energies, in HSE06's gap of 5.2 eV, has (+3/+2) at 0.82 eV; (+2/+1) at 1.32 eV; (+1/0) at 3.80 eV; (0/−1) at 4.29 eV. That puts (+3/+2) 4.41 eV, (+2/+1) 3.91 eV, (+1/0) 1.43 eV and (0/−1) 0.94 eV below HSE06's conduction-band bottom.", "At a charge of +2, with three unpaired electrons and 87% of the atoms' spin on one Co, it has 6 N at 2.03 to 2.26 Å and 3 Al at 2.24 Å. At a charge of +1, with two unpaired electrons and 91% of the atoms' spin on one Co, it has 6 N at 2.10 to 2.32 Å, 5 Al at 2.20 to 2.49 Å and 1 Ga at 2.50 Å. At a charge of −2, with one unpaired electron and 69% of the atoms' spin on one Co, it has 3 N at 1.92 to 2.22 Å, 1 Ga at 2.21 Å and 1 Al at 2.30 Å, and one N atom has moved 0.8 Å off its site.", "At a charge of −1 it can rearrange, but the best such structure that was found misses being stable by 0.13 eV where it comes nearest: it has 3 N at 1.93 to 2.12 Å, 1 Ga at 2.11 Å and 2 Al at 2.26 Å.", "The defect's own relaxation in DD-RSH-CAM gained 0.07 eV at +3, 1.07 eV at +2, 0.05 eV at +1, 0.20 eV at 0, 0.34 eV at −1, 0.39 eV at −2 and 0.57 eV at −3.", "At a charge of +2 the defect can capture an electron from the conduction-band bottom, which frees 3.38 eV. The atoms then rearrange, by 23.7 amu^½ Å in mass-weighted distance, and give 0.85 eV to phonons, so the emission peaks at 2.53 eV. Of that relaxation, 0.27 eV is the correction for the cell's size, mostly for the ions' polarisation beyond it. The motion and its forces are only those within the cell. An atom moves by 1.5 Å or more, even to the nearest copy of the final structure. Any error in DD-RSH-CAM's gap passes into these energies. So this capture's relaxation probably includes a step from one well to another, which one pair of parabolas doesn't describe, and no phonon energy, Huang–Rhys factor, barrier or width is given. This isn't the light of a transition within Co's own d or f shells, which wasn't calculated. This hybrid's light, as it's calculated here, wasn't checked against measurement.", "Where Co has a partly filled d or f shell, its levels are less sure, since its starting structures and spins come from semilocal functionals, and a hybrid too can misplace such a shell. That near the conduction-band bottom, and at so high a charge, (+1/−2) may not lie in the gap at all, given the error of the correction for the cell's size."]}, "run_times": ["HSE06 single point, with a search for lower states, in our DFT code, 2 runs (64 to 65 atoms): 99 to 179 s each on 8 vCPUs (AMD EPYC).", "HSE06 relaxation, with a search for lower states, in our DFT code, 14 runs (64 to 65 atoms): 53 to 853 s each on 8 vCPUs (AMD EPYC, Intel Xeon).", "HSE06 band edges of the host in our DFT code (16 atoms): 16 s on 16 vCPUs (AMD EPYC).", "HSE06 relaxation of the host's own cell in our DFT code (16 atoms): 155 s on 8 vCPUs (Intel Xeon).", "HSE06 band edges of the host in our DFT code (16 atoms): 84 s on 8 vCPUs (Intel Xeon).", "DD-RSH-CAM single point, with a search for lower states, in our DFT code, 2 runs (64 to 65 atoms): 124 to 221 s each on 8 vCPUs (AMD EPYC).", "DD-RSH-CAM relaxation, with a search for lower states, in our DFT code, 13 runs (64 to 65 atoms): 70 to 2,451 s each on 8 vCPUs (AMD EPYC, Intel Xeon).", "DD-RSH-CAM band edges of the host in our DFT code (16 atoms): 28 s on 16 vCPUs (AMD EPYC).", "DD-RSH-CAM relaxation of the host's own cell in our DFT code (16 atoms): 94 s on 8 vCPUs (AMD EPYC).", "DD-RSH-CAM band edges of the host in our DFT code (16 atoms): 79 s on 8 vCPUs (AMD EPYC).", "HSE06 single point of a reference in our DFT code (2 atoms): 349 s on 8 vCPUs (AMD EPYC).", "r²SCAN single point, with a search for lower states, in our DFT code, 6 runs (64 to 65 atoms): 20 to 125 s each on 8 vCPUs (AMD EPYC, Intel Xeon).", "r²SCAN single point of a reference in our DFT code (2 atoms): 28 s on 8 vCPUs (AMD EPYC).", "G₀W₀ of the host in our DFT code (16 atoms): 24 s on 16 vCPUs (AMD EPYC).", "G₀W₀ of a doped supercell in our DFT code, 2 runs (65 atoms): 18 to 64 s each on 16 vCPUs (AMD EPYC, Intel Xeon)."]}